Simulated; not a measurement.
{"formula": "ScNbGe", "space_group": "P4/nmm", "property": "optical response and colour of a metal", "method": {"name": "r²SCAN", "program": "dft", "known_error": "In our tests on 21 metals, its reflectance near 633 nm missed the measured one by 4 percentage points in the median, but by 19 to 28 in copper, TiN and AuAl₂, and in an earlier test by 38 in VN."}, "notes": ["The spectrum is that of independent particles, without local fields or spin–orbit coupling. The free electrons' damping isn't calculated, but taken as 0.1 eV. The transitions between bands are smeared by 0.1 eV, and their lifetimes, which would smooth peaks and dips, are left out.", "A reflectance is a flat surface's at normal incidence, and the colour is that of its mirror reflection in daylight. They and ε are means over polarisations. The film is free-standing and has that mean ε, and the sunlight is AM1.5G. The sphere is far smaller than the wavelength, and a value for a range is a mean over photon energy.", "These are the figures of the magnetic order that is given, and can change much with that order. The plasma energy and colour can be far off if the moments are false.", "The lowest plasmon is taken as the first energy at which ε₁ rises through zero with an ε₂ under 2, or under 5 if that zero is sharp. The strongest peak of energy loss can lie far higher. Over 8 eV ε₁ often grazes zero, so the plasmon can be many eV wide, and another zero could have counted. Its energy hasn't been tested against measurement.", "The remaining notes are on the crystal's structure and ground state.", "r²SCAN can give a metal moments that are too large, or that the real one lacks, and can choose the wrong order."], "values": {"unscreened_plasma_energy_of_free_electrons_eV": 3.75, "least_unscreened_plasma_energy_over_polarisations_eV": 2.66, "polarisation_of_plasmon_and_onset": "across c", "lowest_plasmon_eV": 17.38, "interband_onset_eV": null, "reflectance_percent": {"450 nm": 53, "550 nm": 50, "633 nm": 52, "650 nm": 53}, "permittivity_at_633_nm": {"ε1": 4.2, "ε2": 21}, "interband_ε2": {"0.5 eV": 28, "0.75 eV": 19, "1 eV": 17, "1.25 eV": 21, "1.5 eV": 24, "2 eV": 20, "3 eV": 19, "5 eV": 9.0}, "colour_CIELAB": {"L*": 76, "a*": 1, "b*": -2, "C*": 2}, "sunlight_absorbed_by_an_opaque_piece_percent": 47, "daylight_through_a_10_nm_film_percent": 22, "width_of_hyperbolic_range_eV": 0.0, "absorption_of_a_small_sphere_in_water_um2_per_um3": {"400 to 700 nm": 12, "700 to 1350 nm": 4.6}, "mean_interband_ε2_from_800_to_2500_nm": 21}, "structure": {"origin_choice": 2, "cell": {"a": 3.91, "c": 7.463}, "sites": [["Sc", "2c", 0.25, 0.25, 0.3537], ["Nb", "2a", 0.75, 0.25, 0], ["Ge", "2c", 0.25, 0.25, 0.7371]], "relaxed_in": "r²SCAN", "starting_structure": "a calculated one from the Open Quantum Materials Database"}, "ground_state": {"method": "r²SCAN", "program": "dft", "energy_above_hull_meV_per_atom": 0, "magnetic_order": "ferromagnetic"}, "notes_on_the_results": {"notes": ["The free electrons' plasma energy is 3.75 eV (4.2 across c and 2.7 along c). The plasmon is given for light polarised across c, where the crystal conducts best. That polarisation's ε₁ first rises through zero at 0.95 eV, but with an ε₂ of 23 that is too damped to count as a plasmon. The lowest zero that is sharp, or has little loss, is the plasmon at 17.38 eV.", "Up to 8 eV, the mean ε₂ of the transitions between bands has local peaks of 24 at 1.7 eV and 9.4 at 6.2 eV. For light polarised across c, the ε₂ of the transitions between bands is already over 1 at 0.3 eV, the lowest energy that is looked at, so no onset is given. A clear window, in which it stays under 1 just above the plasmon, is looked for only where the plasmon lies under 5 eV.", "At 633 nm, depending on the polarisation, it reflects 49% across c and 56% along c, a contrast of 7 points.", "The absorption of a small sphere of it in water has no strong, clear peak between 0.5 and 5 eV, but rises to 47 μm² per μm³ by 5 eV. The sphere's plasmon needs ε₁ near −3.5 and a small ε₂.", "From 6.03 eV to 6.97 eV, ε₁ is negative for one polarisation and positive for another, and that is the widest of several such stretches. But to count as hyperbolic it has to be larger in size than ε₂ in both, and no such range is 0.05 eV wide. Within that stretch it comes nearest at 6.56 eV, where ε is −2.7 + 9.4i across c and 1.8 + 7.8i along c."]}, "run_times": {"this_property": ["r²SCAN single point with independent-particle optics (6 atoms, 784 k-points, 54 empty bands, spin-polarised): 43 min on 4 vCPUs (Intel Xeon Platinum 8259CL)."]}}